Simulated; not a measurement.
{"formula": "MgFeSnO4", "space_group": "Imma", "property": "band gap and magnetic moments under pressure", "method": {"name": "r²SCAN+U (U = 2.5 eV on Fe), from cells of slightly less and more volume with the shape and atoms relaxed, at 0 K", "program": "dft", "known_error": "In our tests of r²SCAN on nine mostly stiff crystals without moments, the gap's dE/d ln V was on average 1.0 eV from the measured one and its dE/dP 7 meV per GPa, though a soft crystal's error per GPa can be many times that, and those tests say nothing of a magnet's slopes."}, "notes": ["The slopes leave out spin–orbit coupling, which can change them.", "The remaining notes are on the crystal's structure and ground state.", "In our tests on oxides, the gap in r²SCAN with a U missed measured ones by 0.5 eV on average, and was about as often too wide as too narrow.", "r²SCAN+U can choose the wrong magnetic order, or give one to a crystal that really has none."], "caution": "Some of these results are doubtful; see the notes after them.", "values": {"gap_slope_with_pressure_meV_per_GPa": 16.2, "gap_slope_with_log_volume_eV": -2.41, "least_direct_gap_slope_with_log_volume_eV": -2.32, "log_moment_slope_with_log_volume": 0.06, "hydrostatic_bulk_modulus_GPa": 149}, "structure": {"cell": {"a": 6.016, "b": 6.254, "c": 8.827}, "sites": [["Mg", "4e", 0, 0.25, 0.6385], ["Fe", "4c", 0.25, 0.25, 0.25], ["Sn", "4a", 0, 0, 0], ["O", "8h", 0, 0.011, 0.2311], ["O", "8i", 0.2334, 0.25, 0.9997]], "relaxed_in": "r²SCAN+U (U = 2.5 eV on Fe)", "starting_structure": "a calculated one from the Alexandria database"}, "ground_state": {"method": "r²SCAN+U", "program": "dft", "energy_above_hull_meV_per_atom": 20, "band_gap_eV": 1.07, "band_gap_with_spin_orbit_eV": 1.08, "magnetic_order": "antiferromagnetic"}, "notes_on_the_results": {"notes": ["With 2% less and more volume (steps of 0.02 in ln V), and the shape and atoms relaxed, in the same magnetic order, the pressure changes by +3.11 and −2.85 GPa, which is a bulk modulus of 149 GPa. Each 1% of volume changes a by 0.40%, b by 0.26% and c by 0.35%.", "The r²SCAN+U gap changes by +50 meV when squeezed and by −46 meV when stretched, so dE/d ln V is −2.41 eV and dE/dP is 16.2 meV per GPa.", "The least direct gap changes by +48 meV when squeezed and by −44 meV when stretched, so its dE/d ln V is −2.32 eV and its dE/dP is 15.6 meV per GPa.", "The integral of the spin density's size, which is 0.56 μB per atom, changes by −0.13% when squeezed and by +0.13% when stretched, so d ln m/d ln V is 0.06.", "Its elastic constants didn't settle whether the structure is mechanically stable, and these results are for it with its symmetry kept.", "The remaining notes are on the crystal's structure and ground state.", "The lowest calculated mixture of competing phases rests on the fitted energy of Fe, with which that metal's compounds are usually off by 0.1 eV for each of its atoms, and seldom by over 0.3. Alloys and other metal-rich compounds of Fe are left out in r²SCAN+U, and one of them might lower the mixture."]}, "run_times": {"this_property": ["r²SCAN+U relaxation in a fixed cell, 6 runs (28 atoms, 120 k-points, spin-polarised): from 28 s (2 steps) to 63 s (5 steps) on 16 vCPUs (AMD EPYC), summing to 4.2 min.", "r²SCAN+U single point with band energies, 3 runs (28 atoms, 120 k-points, bands at 48 k-points, spin-polarised): 28 to 30 s each on 16 vCPUs (AMD EPYC), summing to 87 s.", "Together these used 91 vCPU-minutes."]}}